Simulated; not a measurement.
{"material": "amorphous Ti₅₈Hf₃₁Sr₁₁ oxide", "family": "amorphous high-κ oxides", "design": {"base": "Ti", "second": "Hf", "second_percent": 31, "third": "Sr", "third_percent": 11, "fourth": null, "fourth_percent": 0, "nitrogen": 0}, "nominal_atomic_percent": {"Hf": 10.73, "O": 65.4, "Sr": 3.81, "Ti": 20.07}, "method": "One cell of this glass, which learned potentials quenched from the melt and DFT then relaxed. One cell's values scatter about the glass's. Springs kept the hot anions from pairing. So fast a quench leaves more disorder than a real glass has, and the composition may really crystallise or unmix. VASP then calculated the cells in r²SCAN+rVV10 at one k-point, without spin. A cell counts as relaxed if no force is over 0.15 eV/Å. A learned potential proposes how the ions follow a strain or a field, and directions in which it slides are pinned. That can leave one cell's modulus a fifth too high. The moduli are Voigt's averages, an upper bound. Neighbours are counted within 1.32 times the cation's usual distance to its three nearest anions, and their means are over the cations. The mean bond length averages each kind of bond's median. The formation energy is from the elements' crystals and molecules, whose runs had their own cutoff and k-meshes, with no correction. The electrons' responses are plain r²SCAN's. The spectrum is of independent electrons on a finer mesh, with the empty bands raised by HSE06's shift. Tauc's line is fitted where α is 30,000 to 200,000 per cm, and no gap is given where it ends well below the cells' lowest transitions. The index is at 633 nm, from ε∞ in a finite field, with that spectrum's dispersion.", "check_against_measurements": {"summary": "Against measurements on dense films and bulk glasses of oxides and oxynitrides, this method's mean error, and its root-mean-square error in a change, were: density 1% low and 5% (45 cases); Young's modulus 18% low and 21% (29 cases); index 1% high and 3% (34 cases); dielectric constant κ 3% low and 37% (76 cases); Tauc gap 13% low and 23% (31 cases, and 1 with no value). Over amorphous materials of all sorts, they were 1% high and 2% for 50 bond lengths, and 1% high and 13% for 53 coordination numbers. No formation energy or thermal conductivity was compared.", "properties": {"density": {"bar": "met", "least_change_taken_as_resolved": "12%"}, "Young's modulus": {"bar": "missed, with an error in a change of 21% (23% among films), against a bar of 11% and 64% for predicting no change", "least_change_taken_as_resolved": "26%"}, "refractive index": {"bar": "missed, with an error in a change of 4.1% among films, against a bar of 3.5% and 19% for predicting no change", "least_change_taken_as_resolved": "7%"}, "dielectric constant κ": {"bar": "missed, with an error in a change of 37% (45% among films), against a bar of 15% and 90% for predicting no change", "least_change_taken_as_resolved": "57%"}, "Tauc gap": {"bar": "missed, with an error in a change of 23%, against a bar of 9% and 39% for predicting no change", "least_change_taken_as_resolved": "26%"}, "mean bond length": {"bar": "missed, with an error in a change of 2.7% among films, against a bar of 2% and 22% for predicting no change", "least_change_taken_as_resolved": "4%"}, "mean coordination number": {"bar": "missed, with an error in a change of 13% (15% among films), against a bar of 10% and 69% for predicting no change", "least_change_taken_as_resolved": "17%"}}}, "atoms_in_the_cell": {"Hf": 10, "O": 64, "Sr": 4, "Ti": 20}, "density_g_per_cm3": 5.388, "youngs_modulus_gpa": 96.473, "mean_coordination": 5.676, "mean_bond_length_angstrom": 2.045, "formation_energy_ev_per_atom": -3.449, "bulk_modulus_gpa": 91.005, "shear_modulus_gpa": 36.451, "failures": [], "structure_from_the_learned_potential": {"cubic_cell_side_angstrom": 10.832, "positions_angstrom": {"Hf": [[2.85, 4.765, 8.753], [8.198, 2.121, 2.579], [5.141, 8.755, 9.797], [9.025, 0.591, 8.36], [3.477, 2.108, 7.514], [5.858, 7.939, 4.609], [0.422, 7.525, 2.081], [10.808, 3.814, 0.974], [8.328, 5.566, 2.855], [5.273, 2.951, 2.092]], "O": [[5.354, 10.709, 10.26], [10.142, 9.27, 1.769], [5.618, 10.036, 5.127], [4.811, 8.21, 2.669], [3.805, 2.388, 3.538], [9.517, 9.69, 4.854], [1.685, 5.688, 4.957], [3.49, 3.966, 6.862], [0.841, 0.008, 0.339], [6.469, 7.633, 8.714], [6.901, 3.753, 3.014], [7.119, 8.797, 3.061], [3.886, 1.672, 1.067], [9.606, 4.335, 7.127], [2.026, 8.519, 6.831], [6.188, 1.281, 3.044], [7.373, 0.443, 7.172], [4.342, 4.722, 2.034], [6.449, 4.571, 8.164], [0.365, 7.747, 10.816], [10.181, 4.218, 9.939], [9.432, 9.604, 7.672], [4.698, 9.67, 7.835], [7.486, 3.059, 5.96], [1.368, 3.659, 2.641], [8.907, 10.573, 10.231], [9.395, 7.395, 3.178], [6.195, 2.598, 0.335], [10.66, 7.29, 5.84], [1.094, 10.15, 8.891], [9.883, 1.931, 1.277], [7.511, 8.118, 5.81], [6.562, 6.398, 3.439], [10.676, 5.569, 2.091], [3.513, 10.459, 3.545], [2.225, 8.999, 1.403], [4.105, 6.279, 8.463], [10.487, 1.669, 9.375], [1.518, 2.505, 0.397], [0.556, 3.169, 5.192], [3.118, 0.81, 9.252], [1.257, 8.527, 3.848], [4.823, 7.101, 0.374], [9.235, 1.924, 4.185], [6.725, 8.786, 0.336], [8.478, 0.11, 2.253], [3.078, 8.748, 9.623], [7.696, 6.394, 1.037], [8.839, 3.952, 1.632], [0.976, 5.336, 8.104], [2.474, 0.467, 6.743], [9.974, 1.831, 6.933], [9.197, 6.964, 7.9], [1.285, 0.904, 2.882], [9.491, 4.71, 4.427], [5.394, 1.636, 8.186], [4.811, 1.464, 5.873], [5.494, 6.423, 5.989], [1.596, 2.809, 8.388], [3.948, 3.214, 9.395], [8.064, 2.478, 8.785], [2.372, 6.721, 2.33], [2.39, 5.272, 10.699], [3.587, 7.733, 4.736]], "Sr": [[0.557, 0.526, 5.107], [7.66, 4.401, 10.334], [8.765, 8.117, 9.958], [4.074, 4.876, 4.683]], "Ti": [[4.803, 1.564, 10.268], [10.64, 3.305, 8.377], [8.845, 9.249, 3.206], [1.411, 1.253, 9.866], [1.816, 7.554, 5.295], [9.83, 0.122, 0.906], [2.313, 2.044, 2.218], [2.63, 9.85, 7.898], [6.797, 2.83, 7.607], [10.426, 5.997, 7.151], [3.124, 8.764, 3.009], [3.458, 5.992, 1.09], [4.822, 0.729, 4.134], [6.335, 7.614, 1.587], [1.509, 9.125, 10.534], [5.692, 0.014, 6.82], [9.166, 8.475, 6.294], [0.547, 4.515, 4.096], [9.294, 3.075, 5.61], [5.741, 6.254, 7.75]]}}, "structure_relaxed_by_dft": {"cubic_cell_side_angstrom": 10.825, "positions_angstrom": {"Hf": [[2.827, 4.855, 8.758], [8.195, 2.109, 2.559], [5.127, 8.725, 9.773], [9.021, 0.504, 8.35], [3.461, 2.182, 7.524], [5.834, 7.93, 4.607], [0.412, 7.508, 2.092], [10.819, 3.81, 0.971], [8.313, 5.545, 2.85], [5.265, 2.952, 2.082]], "O": [[5.304, 10.691, 10.224], [10.159, 9.278, 1.824], [5.606, 10.043, 5.123], [4.79, 8.202, 2.678], [3.802, 2.396, 3.526], [9.499, 9.66, 4.862], [1.643, 5.679, 4.971], [3.439, 4.038, 6.871], [0.87, 10.794, 0.375], [6.488, 7.667, 8.672], [6.904, 3.759, 2.978], [7.094, 8.788, 3.056], [3.884, 1.68, 1.053], [9.868, 4.291, 7.078], [1.972, 8.67, 6.735], [6.179, 1.291, 3.045], [7.343, 0.391, 7.231], [4.348, 4.731, 2.021], [6.495, 4.575, 8.155], [0.329, 7.713, 0.006], [10.216, 4.225, 9.911], [9.443, 9.531, 7.669], [4.655, 9.667, 7.807], [7.561, 3.063, 6.001], [1.384, 3.663, 2.615], [8.905, 10.5, 10.224], [9.377, 7.382, 3.175], [6.193, 2.597, 0.313], [10.635, 7.281, 5.807], [1.065, 10.124, 8.907], [9.884, 1.914, 1.258], [7.475, 8.097, 5.807], [6.557, 6.395, 3.442], [10.665, 5.55, 2.105], [3.477, 10.462, 3.549], [2.208, 8.913, 1.406], [4.191, 6.291, 8.547], [10.481, 1.544, 9.401], [1.506, 2.481, 0.408], [0.565, 3.107, 5.111], [3.097, 0.838, 9.227], [1.245, 8.522, 3.849], [4.792, 7.115, 0.384], [9.221, 1.887, 4.175], [6.71, 8.763, 0.322], [8.458, 0.1, 2.231], [3.065, 8.758, 9.6], [7.697, 6.386, 1.035], [8.849, 3.936, 1.616], [1.209, 5.892, 8.08], [2.422, 0.549, 6.785], [9.986, 1.732, 6.92], [9.165, 6.913, 7.86], [1.245, 0.913, 2.875], [9.485, 4.668, 4.402], [5.396, 1.673, 8.166], [4.768, 1.471, 5.865], [5.459, 6.411, 5.982], [1.524, 2.947, 8.403], [3.917, 3.234, 9.377], [8.185, 2.508, 8.745], [2.351, 6.671, 2.393], [2.354, 5.265, 10.727], [3.569, 7.716, 4.741]], "Sr": [[0.592, 0.431, 5.102], [7.667, 4.399, 10.342], [8.755, 8.061, 9.931], [4.015, 4.903, 4.659]], "Ti": [[4.791, 1.574, 10.245], [10.541, 3.155, 8.422], [8.825, 9.236, 3.214], [1.408, 1.207, 9.903], [1.788, 7.559, 5.305], [9.821, 0.102, 0.911], [2.305, 2.036, 2.225], [2.609, 9.898, 7.896], [6.841, 2.837, 7.617], [10.518, 6.035, 7.178], [3.106, 8.752, 3.023], [3.431, 6.001, 1.116], [4.807, 0.729, 4.131], [6.317, 7.606, 1.588], [1.494, 9.076, 10.521], [5.655, 0.022, 6.822], [9.14, 8.419, 6.284], [0.536, 4.515, 4.071], [9.374, 3.024, 5.59], [5.78, 6.26, 7.733]]}}, "run_times": ["melt and quench on the learned potential PET-MAD-S 1.6 (with VASP's single points, to correct its pressure), 6 runs (98 to 101 atoms): 6,459 to 10,129 s each on 4 vCPUs (AMD EPYC).", "r²SCAN+rVV10 relaxation in VASP, 6 runs (98 to 101 atoms): 394 to 1,583 s each on 16 vCPUs (AMD EPYC, Intel Xeon).", "r²SCAN response to a field in VASP, 4 runs (98 to 101 atoms): 783 to 2,538 s each on 16 vCPUs (AMD EPYC).", "r²SCAN+rVV10 force constants in VASP, 4 runs (98 to 101 atoms): 408 to 2,420 s each on 16 vCPUs (AMD EPYC).", "r²SCAN+rVV10 elastic constants in VASP, 6 runs (98 to 101 atoms): 995 to 1,627 s each on 16 vCPUs (AMD EPYC).", "HSE06 levels in VASP, 4 runs (98 to 101 atoms): 134 to 337 s each on 16 vCPUs (AMD EPYC, Intel Xeon).", "r²SCAN optical spectrum in VASP, 4 runs (98 to 101 atoms): 531 to 1,030 s each on 16 vCPUs (AMD EPYC, Intel Xeon)."]}